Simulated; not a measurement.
{"formula": "KBPO4F", "space_group": "Cc", "property": "second-order optical susceptibility", "method": {"name": "r²SCAN perturbation theory to third order, for the electrons at low frequency with the ions held", "program": "Our DFT code, with our own scripts for the figures over directions", "known_error": "In our tests on 17 crystals with gaps over 1.5 eV in r²SCAN, a main entry was typically 15% from the one measured with infrared light and at worst 3 times it, in NaNO₂, and small entries were far rougher."}, "notes": ["The response has local fields but no excitons, and keeps r²SCAN's own gap, which is about 7.1 eV on its k-mesh, though a mesh can miss the band edges.", "d is half of χ⁽²⁾, in Voigt's notation with x, y and z along a, b and c. Symmetry, and Kleinman's at low frequency, gives the entries that aren't listed, and all change sign in the inverted crystal.", "A powder's d is Kurtz and Perry's root mean square over orientations, which ignores phase matching. The largest d is a size, without its sign.", "Miller's ratio is the powder's d over the cube of the mean linear susceptibility.", "The remaining notes are on the crystal's structure and ground state.", "The gap in r²SCAN is typically 20 to 30% too narrow, by our tests."], "structure": {"cell": {"a": 4.303, "b": 7.906, "c": 12.104, "beta": 90.33}, "sites": [["K", "4a", 0, 0.1511, 0], ["B", "4a", 0.096, 0.1602, 0.6992], ["P", "4a", 0.089, 0.4832, 0.7798], ["O", "4a", 0.2401, 0.3203, 0.7312], ["O", "4a", 0.3383, 0.0315, 0.6915], ["O", "4a", 0.3538, 0.3824, 0.2774], ["O", "4a", 0.4724, 0.0308, 0.3946], ["F", "4a", 0.4706, 0.3261, 0.0907]], "relaxed_in": "r²SCAN", "starting_structure": "a calculated one from the Materials Cloud three-dimensional crystals database, as copied in the data set Massive Atomic Diversity"}, "values": {"powder_d_pm_per_V": 0.47, "largest_d_with_pump_and_harmonic_polarised_alike_pm_per_V": 0.7, "light_polarised_for_that_d": "at θ = 80° from z and φ = 127° from x", "d_pm_per_V": {"d12": 0.53, "d13": -0.4, "d32": -0.21, "d33": -0.2, "d11": 0.19, "d31": -0.17}, "refractive_indices_for_light_polarised": {"at θ = 6° from z and φ = 0° from x": 1.48, "at θ = 84° from z and φ = 180° from x": 1.504, "along b": 1.51}, "miller_ratio_pm_per_V": 0.243}, "ground_state": {"method": "r²SCAN", "program": "our DFT code", "energy_above_hull_meV_per_atom": 0, "magnetic_order": "none"}, "notes_on_the_results": {"notes": ["The remaining notes are on the crystal's structure and ground state.", "An estimate puts this formula's other structure higher. It rests on a stored DFT result in VASP's r²SCAN, shifted by a fit to the scale of our DFT code's r²SCAN. Only the shift depends on a structure that a learned potential relaxed."]}, "run_times": {"this_property": ["Our DFT code, r²SCAN DFPT Raman tensors and χ⁽²⁾ with their ground state (16 atoms, 32 k-points, 50-point k-mesh for the density and further k-points of its own for the field's response): 29 s on 16 vCPUs (AMD EPYC)."]}}